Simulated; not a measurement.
{"formula": "ScRu", "space_group": "Pm-3m", "property": "plasma frequency and Fermi velocity", "method": {"name": "r²SCAN", "program": "The DFT code and BoltzTraP2 26.3.1", "known_error": "In our tests on 28 metals, its plasma frequencies missed the measured ones by 13% in the median and were mostly too high, most of all in the magnets Fe and FeSn, at 1.7 and 2.6 times the measured."}, "notes": ["BoltzTraP2 interpolated the bands from 506 irreducible k-points. The sums over the Fermi surface are at 300 K, without spin–orbit coupling. The plasma frequency is Drude's, unscreened. All electrons are taken to have one mean free path λ, which isn't calculated. Correlations that make electrons heavier are left out."], "values": {"plasma_frequency_eV": 7.64, "rms_fermi_velocity_1e5_m_per_s": 7.01, "resistivity_times_mean_free_path_1e-16_ohm_m2": 6.48}, "structure": {"cell": {"a": 3.193}, "sites": [["Sc", "1a", 0, 0, 0], ["Ru", "1b", 0.5, 0.5, 0.5]], "relaxed_in": "r²SCAN", "starting_structure": "a measured one from the Crystallography Open Database"}, "ground_state": {"method": "r²SCAN", "program": "dft", "energy_above_hull_meV_per_atom": 0, "magnetic_order": "none"}, "run_times": {"this_property": ["r²SCAN single point with band energies, 5 runs (2 atoms, 1,372 k-points): from 2 s (bands at 91 k-points) to 3 s (bands at 231 k-points) on 4 vCPUs, summing to 11 s.", "BoltzTraP2, band interpolation and Boltzmann transport, 3 runs (2 atoms, 3 bands): from 9 s (91 irreducible k-points) to 10 s (506 irreducible k-points) on 4 vCPUs (Intel Xeon), summing to 28 s.", "Together these used 2.6 vCPU-minutes."]}}